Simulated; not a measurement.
{"film": "amorphous SiO₂ with one OH group to six Si", "guest": "Sn", "charge": "0", "method": "Plane-wave PAW DFT in our DFT code, at Γ, in fixed periodic cells with one added atom of the guest. Many starts were proposed by a learned potential, and r²SCAN found every structure here, with a cutoff of 330 eV, coarse grids and a held total spin. Energies are single points at those structures, with a free spin and the program's search for lower electronic states, in r²SCAN, r²SCAN+rVV10 and PBEsol at 570 eV, and in HSE06 and DD-PBE0 at 510 eV. (The cutoffs are smooth, and the program's warnings quote their upper ends, 10% higher.) Another method may prefer another site, spin or path than r²SCAN's. DD-PBE0 is PBE0 with 1/ε∞ of exact exchange, here 0.47. A full shell with a wide gap was tested for a magnetic state only in r²SCAN. There is no spin–orbit coupling, and no thermal or zero-point term. A cell's highest filled and lowest empty Kohn–Sham levels are given where they lie at the guest, shifted for its images, which can put them outside the gap.", "cells": "The film is modelled by 5 periodic cells, with no surface, which were chosen from 12 for a low energy and a wide gap. Each was built from chosen groups, with no dangling bond, by Wooten, Winer and Weaire's bond switching on our own rough springs, at a chosen 2.15 g/cm³, so its chemistry is assumed, and a deposited film has more defects. The learned potential PET-MAD-S 1.6 then relaxed each, with or without a brief anneal, and kept whichever of 60 or more local disturbances lowered it, and r²SCAN+rVV10 relaxed it to zero stress. This record uses 3 of them.", "check_against_measurements": "This film and charge haven't been checked. In the method's main check, which it missed, singly charged ions' barriers in SiO₂ and As₂Se₃ were about a quarter too low. Six looser comparisons were from 56% too low to 31% too high, and four disputed or doubtful measurements were missed by factors of 2 to 9.", "known_errors": "Cells' barriers scatter by a median 21% of their mean. A missed chain leaves a barrier too high, and a missed site too low. Searched twice as hard from another seed, 11 barriers under 2.8 eV moved by a mean of 7% (37% at worst). Higher ones are usually too high: 11 moved by a mean of 12% (39% at worst), mostly downwards. The RPA, at r²SCAN's structures, differed from 113 full shells' barriers by a mean of 4%, and VASP's r²SCAN from 14 barriers by 1%. In cells four times as large, 9 barriers at charge +1 moved by a mean of 1.4%, and 3 other saddles weren't found again. Real films have rarer and deeper traps, and other defects, than a few small cells do.", "film_alone": {"atoms_in_a_cell": {"Si": 36, "O": 75, "H": 6}, "density_g_per_cm3": 2.2, "r²SCAN_permittivity_at_Γ_as_a_median_of_three_cells": {"static": 3.94, "optical": 2.13}, "gap_at_Γ_eV": {"r²SCAN": 6.36, "r²SCAN+rVV10": 6.23, "PBEsol": 5.64, "HSE06": 7.5, "DD-PBE0": 10.59}}, "definitions": "A cell's barrier is the highest top on the lowest chain of hops found that takes the guest from its lowest site to a site at least 10 Å away, and counts from the lowest site. The search, in r²SCAN, pulled the guest from the low sites in many directions, ran elastic bands between some of them, converged the saddles that mattered, and relaxed to both sides of each. The other methods were run only at the first site and r²SCAN's one or two highest tops, so they can miss their own highest. It's that atom's own barrier, with no field and no other defect. The charge is the whole cell's, and the barrier has no correction for its images. The film's strain energy is that of its atoms as they stand, with the guest taken away, over the untouched film. Its lasting change compares the last site with the first, each emptied and relaxed. Two of the film's atoms count as bonded up to 0.33 Å over their covalent radii's sum, unless both are Si, Ge, B or P and they share two or more N, O or C neighbours. A bond is listed as broken or made only if their distance also changes by over 0.5 Å, and a metal's contacts with metals, Si or Ge aren't listed.", "this_charge's_mean_energy_over_the_stablest_at_mid-gap_eV": {"r²SCAN": 0.0, "HSE06": 0.0}, "mean_barrier_eV": {"r²SCAN": 2.6, "r²SCAN+rVV10": 2.58, "PBEsol": 2.32, "HSE06": 2.61, "DD-PBE0": 2.84}, "methods_spread_percent_of_r²SCAN's": 20, "methods_agree_on_the_cells'_order": true, "rates": {"about": "log₁₀ of the rate a second of such a move, from each method's mean barrier, with an assumed prefactor of 10¹³ a second, no field, and the film and the charge unchanged. An error of 0.2 eV is 1.5 powers of ten at 400 °C.", "100 °C": {"r²SCAN": -22.1, "r²SCAN+rVV10": -21.8, "PBEsol": -18.3, "HSE06": -22.3, "DD-PBE0": -25.4, "r²SCAN's_slowest_and_fastest_cells": [-24.3, -18.1]}, "400 °C": {"r²SCAN": -6.5, "r²SCAN+rVV10": -6.3, "PBEsol": -4.4, "HSE06": -6.5, "DD-PBE0": -8.3, "r²SCAN's_slowest_and_fastest_cells": [-7.7, -4.2]}}, "by_cell": {"cell 1": {"search": "7 paths that a learned potential proposed, 228 pulls (29 of them drawing together atoms of the film that had lost a bond) and 9 bands met 133 sites and 40 converged saddles, in 12,502 force calls, of which the last 4,063 gained little or nothing.", "barrier_eV": {"r²SCAN": 2.75, "r²SCAN+rVV10": 2.76, "PBEsol": 2.41, "HSE06": 2.62, "DD-PBE0": 2.79}, "r²SCAN": {"lowest_site": {"film's_bonds_changed": {"broken": {"O–H": 2}, "made": {"H–H": 1}}, "neighbours_Å": "O 2.01, O 2.03", "guest's_Bader_charge_e": 1.47, "cell's_moment_μB": 0, "highest_filled_level": {"over_the_film's_valence_edge_eV": 1.19, "share_on_the_guest": 0.47}, "lowest_empty_level": {"over_the_film's_valence_edge_eV": 5.95, "share_on_the_guest": 0.54}, "film's_strain_energy_eV": 6.73, "atoms_within_3.6_Å_of_the_guest_xyz": "O 1.79 0.24 0.88; O -0.48 -1.60 1.16; O -2.15 0.80 1.58; O 1.31 -2.16 -1.44; H -2.12 1.77 1.73; Si -1.86 -2.18 1.70; Si 2.99 -0.64 1.45; O 0.87 3.06 -1.31; O 0.44 2.00 2.78; O -1.21 -2.86 -1.76; Si -3.46 0.08 0.96"}, "highest_top": {"distance_from_the_lowest_site_Å": 3.6, "film's_bonds_changed_since_then": {"broken": {"H–H": 1}, "made": {"O–H": 1}}, "neighbours_Å": "H 1.75, O 2.44", "guest's_Bader_charge_e": 1.23, "cell's_moment_μB": 0, "lowest_empty_level": {"over_the_film's_valence_edge_eV": 4.13, "share_on_the_guest": 0.64}, "film's_strain_energy_eV": 6.75, "atoms_within_3.6_Å_of_the_guest_xyz": "H -1.19 0.46 1.20; O 1.01 -1.31 1.78; O -2.18 -1.63 -0.65; O -1.48 -2.14 1.76; O -1.53 -0.60 -2.86; Si 0.03 -2.64 2.01; O -1.31 3.07 0.57; O 3.24 0.05 1.35; Si -2.79 -1.99 0.83"}, "hops": [{"top_eV": 2.42, "top_is": "the highest point of a pull or a band, as no saddle converged", "neighbours_at_the_top_Å": "O 2.02, H 2.03, O 2.05, O 2.59", "next_site_eV": 0.82, "neighbours_there_Å": "O 2.03, O 2.04, O 2.56", "guest_moves_Å": 0.6, "film's_largest_move_Å": 5.5}, {"top_eV": 1.91, "top_is": "the highest point of a pull or a band, as no saddle converged", "neighbours_at_the_top_Å": "O 1.99, H 2.04, H 2.05, O 2.21", "next_site_eV": 0.98, "neighbours_there_Å": "H 1.80, O 2.04, O 2.51", "guest_moves_Å": 0.6, "film's_largest_move_Å": 3.1}, {"top_eV": 2.75, "neighbours_at_the_top_Å": "H 1.75, O 2.44", "next_site_eV": 2.47, "neighbours_there_Å": "H 1.76, O 2.30, O 2.58", "guest_moves_Å": 4.7, "film's_largest_move_Å": 5.2, "lesser_sites_passed": 1}, {"top_eV": 2.68, "neighbours_at_the_top_Å": "H 1.78, O 2.38, O 2.53, O 2.64", "next_site_eV": 1.97, "neighbours_there_Å": "H 1.78, O 2.17, O 2.49", "guest_moves_Å": 4.6, "film's_largest_move_Å": 4.4, "lesser_sites_passed": 4}, {"top_eV": 2.6, "neighbours_at_the_top_Å": "H 1.77, O 2.48, O 2.61", "next_site_eV": 2.4, "neighbours_there_Å": "H 1.76, O 2.56, O 2.65", "guest_moves_Å": 2.4, "film's_largest_move_Å": 2.7, "lesser_sites_passed": 1}], "film's_bonds_changed_at_the_end": {"broken": {"H–H": 1}, "made": {"O–H": 1}}, "lasting_change_in_the_film_eV": -3.8}}, "cell 2": {"search": "216 pulls and 7 bands met 102 sites and 29 converged saddles, in 8,976 force calls, of which the last 4,063 gained little or nothing.", "barrier_eV": {"r²SCAN": 2.3, "r²SCAN+rVV10": 2.26, "PBEsol": 2.04, "HSE06": 2.42, "DD-PBE0": 2.59}, "r²SCAN": {"lowest_site": {"film's_bonds_changed": {"broken": {"O–H": 1}}, "neighbours_Å": "H 1.78, O 2.05, O 2.63", "guest's_Bader_charge_e": 1.2, "cell's_moment_μB": 0, "highest_filled_level": {"over_the_film's_valence_edge_eV": 2.26, "share_on_the_guest": 0.45}, "lowest_empty_level": {"over_the_film's_valence_edge_eV": 5.84, "share_on_the_guest": 0.54}, "film's_strain_energy_eV": 5.76, "atoms_within_3.6_Å_of_the_guest_xyz": "H 1.50 -0.72 0.63; O 1.04 1.69 -0.54; O 0.99 -0.70 -2.33; Si 1.08 2.45 -1.93; H 1.57 -2.71 1.18; O -0.13 1.51 3.01; O 0.89 -3.34 0.91"}, "highest_top": {"distance_from_the_lowest_site_Å": 10.1, "film's_bonds_changed_since_then": "none", "neighbours_Å": "H 1.80, O 2.29", "guest's_Bader_charge_e": 1.28, "cell's_moment_μB": 0, "lowest_empty_level": {"over_the_film's_valence_edge_eV": 4.69, "share_on_the_guest": 0.59}, "film's_strain_energy_eV": 7.13, "atoms_within_3.6_Å_of_the_guest_xyz": "H -1.61 0.52 0.60; O -0.71 -2.02 0.80; H -1.44 -1.76 1.39; O -0.19 1.07 -2.48; O 3.12 0.31 0.26; O 2.18 1.87 -1.58; O 2.19 -0.80 2.40; O -2.17 -0.64 -2.70"}, "hops": [{"top_eV": 0.82, "neighbours_at_the_top_Å": "H 1.74, O 2.03", "next_site_eV": 0.5, "neighbours_there_Å": "H 1.78, O 2.05", "guest_moves_Å": 1.8, "film's_largest_move_Å": 3.8}, {"top_eV": 0.91, "neighbours_at_the_top_Å": "H 1.76, O 2.04, O 2.64", "next_site_eV": 0.61, "neighbours_there_Å": "H 1.76, O 2.05, O 2.57", "guest_moves_Å": 2.2, "film's_largest_move_Å": 2.8, "lesser_sites_passed": 2}, {"top_eV": 1.01, "neighbours_at_the_top_Å": "H 1.78, O 2.09, O 2.42", "next_site_eV": 0.22, "neighbours_there_Å": "H 1.78, O 2.06", "guest_moves_Å": 2.6, "film's_largest_move_Å": 2.7, "lesser_sites_passed": 1}, {"top_eV": 2.04, "neighbours_at_the_top_Å": "H 1.82, O 2.43, O 2.60", "next_site_eV": 1.74, "neighbours_there_Å": "H 1.77, O 2.47, O 2.49", "guest_moves_Å": 3.0, "film's_largest_move_Å": 2.9}, {"top_eV": 2.27, "neighbours_at_the_top_Å": "H 1.77, O 2.34, O 2.50", "next_site_eV": 2.01, "neighbours_there_Å": "H 1.78, O 2.36, O 2.51", "guest_moves_Å": 3.3, "film's_largest_move_Å": 3.2, "lesser_sites_passed": 3}, {"top_eV": 2.3, "neighbours_at_the_top_Å": "H 1.80, O 2.29", "next_site_eV": 0.25, "neighbours_there_Å": "H 1.80, O 2.06", "guest_moves_Å": 2.9, "film's_largest_move_Å": 3.0}], "film's_bonds_changed_at_the_end": "none", "lasting_change_in_the_film_eV": 0.1}}, "cell 3": {"search": "135 pulls and 2 bands met 88 sites and 9 converged saddles, in 4,843 force calls, of which the last 3,804 gained little or nothing.", "barrier_eV": {"r²SCAN": 2.76, "r²SCAN+rVV10": 2.73, "PBEsol": 2.52, "HSE06": 2.8, "DD-PBE0": 3.13}, "r²SCAN": {"lowest_site": {"film's_bonds_changed": {"broken": {"O–H": 1}}, "neighbours_Å": "H 1.81, O 2.07", "guest's_Bader_charge_e": 1.24, "cell's_moment_μB": 0, "highest_filled_level": {"over_the_film's_valence_edge_eV": 2.1, "share_on_the_guest": 0.44}, "lowest_empty_level": {"over_the_film's_valence_edge_eV": 6.16, "share_on_the_guest": 0.53}, "film's_strain_energy_eV": 5.72, "atoms_within_3.6_Å_of_the_guest_xyz": "H 0.85 -1.40 0.76; O -1.81 -0.90 0.42; O 1.60 0.72 2.17; O 0.27 -2.07 -1.86; O 2.42 -0.74 -1.41; Si -2.02 -1.34 1.93; H 1.61 -0.11 2.68; O -1.41 -0.14 2.88; O -1.31 -0.51 -3.11; Si 1.89 -2.17 -1.90"}, "highest_top": {"distance_from_the_lowest_site_Å": 6.7, "film's_bonds_changed_since_then": "none", "neighbours_Å": "H 1.73, O 2.62", "guest's_Bader_charge_e": 1.23, "cell's_moment_μB": 0, "lowest_empty_level": {"over_the_film's_valence_edge_eV": 4.84, "share_on_the_guest": 0.55}, "film's_strain_energy_eV": 6.98, "atoms_within_3.6_Å_of_the_guest_xyz": "H -1.13 -1.29 0.25; O -2.17 1.19 -0.87; O -0.10 0.25 2.75; O -0.15 -0.48 -2.93; O 2.24 0.18 -2.12; O 1.88 -1.22 2.13; O 1.02 -2.94 0.30; O -0.26 2.89 -1.29; O 3.21 0.99 0.32; H -0.82 0.48 3.35; Si -3.42 0.73 0.13; Si 1.43 -0.10 3.21; Si 1.18 0.37 -3.35; Si 3.10 1.29 -1.27; Si -1.87 2.77 -1.33"}, "hops": [{"top_eV": 0.44, "neighbours_at_the_top_Å": "H 1.76, O 2.07", "next_site_eV": 0.18, "neighbours_there_Å": "H 1.80, O 2.09, O 2.59", "guest_moves_Å": 1.4, "film's_largest_move_Å": 3.0}, {"top_eV": 2.5, "neighbours_at_the_top_Å": "H 1.74, O 2.39, O 2.43", "next_site_eV": 1.97, "neighbours_there_Å": "H 1.75, O 2.47, O 2.49", "guest_moves_Å": 4.3, "film's_largest_move_Å": 5.3, "lesser_sites_passed": 2}, {"top_eV": 2.76, "neighbours_at_the_top_Å": "H 1.73, O 2.62", "next_site_eV": 2.26, "neighbours_there_Å": "H 1.78, O 2.46, O 2.56", "guest_moves_Å": 3.9, "film's_largest_move_Å": 3.9, "lesser_sites_passed": 1}, {"top_eV": 2.58, "neighbours_at_the_top_Å": "H 1.74, O 2.43", "next_site_eV": 2.38, "neighbours_there_Å": "H 1.75, O 2.51, O 2.51, O 2.63", "guest_moves_Å": 2.1, "film's_largest_move_Å": 4.1, "lesser_sites_passed": 2}], "film's_bonds_changed_at_the_end": "none", "lasting_change_in_the_film_eV": 2.96}}}, "doubts": ["Some of these results are doubtful; see the notes after them."], "notes_on_the_results": {"doubts": ["In cell 3 the guest leaves the film damaged, so a lower way probably exists, which may be a collective one."]}, "run_times": ["further relaxations at one charge, in r²SCAN at the searches' cutoff, in our DFT code, 3 runs (118 atoms): 980 to 1,377 s each on 8 vCPUs (AMD EPYC).", "a stretch of the search for hops, in r²SCAN at the searches' cutoff, in our DFT code, 8 runs (118 atoms): 4 to 8,208 s each on 16 vCPUs (AMD EPYC, AMD EPYC 9755, Intel Xeon).", "searches for saddles and their ends with a learned potential, and not DFT, 2 runs (118 atoms): 577 to 603 s each on one shared H100.", "saddles from proposed paths, in r²SCAN at the searches' cutoff, in our DFT code (118 atoms): 4,134 s on 8 vCPUs (AMD EPYC 9755).", "single points in r²SCAN, with the search for lower states, in our DFT code, 12 runs (117 to 118 atoms): 81 to 798 s each on 8 vCPUs (AMD EPYC, AMD EPYC 9755, Intel Xeon).", "single points in r²SCAN, then r²SCAN+rVV10, then PBEsol, with the search for lower states, in our DFT code, 9 runs (118 atoms): 108 to 187 s each on 8 vCPUs (AMD EPYC, AMD EPYC 9755).", "single points in HSE06, then DD-PBE0, with the search for lower states, in our DFT code, 9 runs (118 atoms): 28 to 32 s each on one H100.", "relaxations of the film with the guest taken out, in r²SCAN at the searches' cutoff, in our DFT code, 3 runs (117 atoms): 415 to 1,008 s each on 4 vCPUs (AMD EPYC 9755, Intel Xeon).", "bands that could complete a lower chain, in r²SCAN at the searches' cutoff, in our DFT code (118 atoms): 64 s on one H100."]}